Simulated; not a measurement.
{"formula": "NbSeO5", "space_group": "P1", "property": "electric field gradients and quadrupole couplings", "method": {"name": "r²SCAN+rVV10", "program": "dft", "known_error": "In our tests on 74 crystals, 83 quadrupole couplings of various elements lay typically 10% from the measured ones, and within 25% four times in five, though small ones can be far off."}, "notes": ["The gradients are for atoms at rest. Vzz is the tensor's principal value of largest size. A coupling is the size of eQVzz/h, for the isotope's tabulated quadrupole moment Q (Stone, IAEA, INDC(NDS)-0833, 2021). A site's number counts its element's sites in the structure's order.", "The remaining notes are on the crystal's structure and ground state.", "In a wide-gap oxide of Ti, V, Nb, Ta, Mo or W, the gap in r²SCAN+rVV10 is typically 0 to 15% below the measured edge of absorption, by our tests."], "caution": "Some of these results are doubtful; see the notes after them.", "values": {"sites": {"Nb1": {"Vzz_1e21_V_per_m2": -22.8, "asymmetry": 0.13, "Vzz_axis": "towards a neighbouring O", "isotope": "93Nb", "quadrupole_coupling_size_MHz": 177, "highest_NQR_line_MHz": 29.4}, "Nb2": {"Vzz_1e21_V_per_m2": -12.7, "asymmetry": 0.61, "Vzz_axis": "at 81° to its shortest bond (to O)", "isotope": "93Nb", "quadrupole_coupling_size_MHz": 98.2, "highest_NQR_line_MHz": 15.9}, "Se1": {"Vzz_1e21_V_per_m2": -36.6, "asymmetry": 0.14}, "Se2": {"Vzz_1e21_V_per_m2": -7.5, "asymmetry": 0.64}, "O1": {"Vzz_1e21_V_per_m2": 2.92, "asymmetry": 0.9, "isotope": "17O", "quadrupole_coupling_size_MHz": 1.8, "highest_NQR_line_MHz": 0.485}, "O2": {"Vzz_1e21_V_per_m2": 14.0, "asymmetry": 0.19, "isotope": "17O", "quadrupole_coupling_size_MHz": 8.64, "highest_NQR_line_MHz": 2.57}, "O3": {"Vzz_1e21_V_per_m2": 13.3, "asymmetry": 0.22, "isotope": "17O", "quadrupole_coupling_size_MHz": 8.22, "highest_NQR_line_MHz": 2.44}, "O4": {"Vzz_1e21_V_per_m2": 17.6, "asymmetry": 0.1, "isotope": "17O", "quadrupole_coupling_size_MHz": 10.9, "highest_NQR_line_MHz": 3.25}, "O5": {"Vzz_1e21_V_per_m2": 4.01, "asymmetry": 0.86, "isotope": "17O", "quadrupole_coupling_size_MHz": 2.48, "highest_NQR_line_MHz": 0.672}, "O6": {"Vzz_1e21_V_per_m2": 19.0, "asymmetry": 0.15, "isotope": "17O", "quadrupole_coupling_size_MHz": 11.7, "highest_NQR_line_MHz": 3.51}, "O7": {"Vzz_1e21_V_per_m2": 13.3, "asymmetry": 0.26, "isotope": "17O", "quadrupole_coupling_size_MHz": 8.21, "highest_NQR_line_MHz": 2.43}, "O8": {"Vzz_1e21_V_per_m2": 16.4, "asymmetry": 0.16, "isotope": "17O", "quadrupole_coupling_size_MHz": 10.2, "highest_NQR_line_MHz": 3.03}, "O9": {"Vzz_1e21_V_per_m2": 17.8, "asymmetry": 0.18, "isotope": "17O", "quadrupole_coupling_size_MHz": 11.0, "highest_NQR_line_MHz": 3.28}, "O10": {"Vzz_1e21_V_per_m2": 1.8, "asymmetry": 0.41, "isotope": "17O", "quadrupole_coupling_size_MHz": 1.11, "highest_NQR_line_MHz": 0.324}}}, "structure": {"cell": {"a": 5.156, "b": 5.6, "c": 7.374, "alpha": 72.08, "beta": 69.9, "gamma": 84.29}, "sites": [["Nb", "1a", 0, 0, 0], ["Nb", "1a", 0.05, 0.9428, 0.5009], ["Se", "1a", 0.4379, 0.5808, 0.204], ["Se", "1a", 0.6074, 0.3734, 0.7203], ["O", "1a", -0.0115, 0.8737, 0.7832], ["O", "1a", 0.2018, 0.6299, 0.4163], ["O", "1a", 0.3163, 0.7763, 0.018], ["O", "1a", 0.2765, 0.2961, 0.8083], ["O", "1a", 0.3558, 0.1004, 0.4144], ["O", "1a", 0.6402, 0.674, 0.6306], ["O", "1a", 0.7037, 0.7552, 0.1838], ["O", "1a", 0.721, 0.2718, 0.9185], ["O", "1a", 0.7626, 0.239, 0.5423], ["O", "1a", 0.9804, 0.0767, 0.23]], "relaxed_in": "r²SCAN+rVV10", "starting_structure": "a calculated one from the Alexandria database"}, "ground_state": {"method": "r²SCAN+rVV10", "program": "dft", "energy_above_hull_meV_per_atom": 56, "magnetic_order": "none"}, "notes_on_the_results": {"notes": ["By Löwdin's projections, Nb1's d orbitals hold 2.98 electrons, and dxy + dx²−y² − (dxz + dyz)/2 − dz² is −0.21, with z along the axis of Vzz; Nb2's d orbitals hold 3.06 electrons, and dxy + dx²−y² − (dxz + dyz)/2 − dz² is +0.04, with z along the axis of Vzz. These counts move charge from anions to cations, so they compare only between sites with like neighbours, and to about 0.03 electron. A positive imbalance makes Vzz more positive, but uneven p orbitals, which aren't counted, often outweigh it.", "Where the asymmetry is near 1, Vzz's sign and axis say little."]}, "run_times": {"this_property": ["r²SCAN+rVV10 single point with electric field gradients (14 atoms, 225 k-points): 20 s on 16 vCPUs (AMD EPYC).", "r²SCAN+rVV10 single point (14 atoms, 225 k-points): 28 s on 16 vCPUs (AMD EPYC).", "Together these used 13 vCPU-minutes."]}}